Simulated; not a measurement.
{"formula": "MgZnS2", "space_group": "P-4m2", "property": "point defect", "of": {"defect": "Zn vacancy"}, "method": {"name": "HSE06 supercell at one k-point, with the atoms held where r²SCAN left them after a search in PBEsol, and corrected for its size", "program": "VASP 6.6.1, with our DFT code for the band gap and the permittivities, and pydefect 0.10.1 for the correction", "known_error": "This sort of defect wasn't checked systematically, but donors' levels deeper than 0.1 eV were 0.3 eV from measured ones on average, and anion vacancies' 0.5 eV; it binds localised holes less deeply than our study in r²SCAN, by up to 2 eV in the widest gaps."}, "notes": ["Charges from +4 to −2 were calculated, in a supercell of 48 atoms whose images lie 10.3 Å apart. There, at one mean-value k-point, away from Γ, VASP relaxed 38 defect structures with PBEsol, and then, with r²SCAN, the best at each charge that the defect held. A relaxation stops, often at its first step in the second functional, once it is predicted to gain under 4 meV more in the first or 8 meV in the second, and that gain is counted. One that runs out of steps may have up to 50 meV left. The size correction (after Kumagai and Oba) uses a static permittivity of 7.2 to 7.5 by axis.", "At a charge of 0 or above, the vacancy's holes can bond the anions around it in many ways. So further starting structures brought those anions together, or moved one towards the empty site. The most promising new structures, if any, were also relaxed in r²SCAN, and count where it finds them clearly lower. A still lower one isn't ruled out.", "Only the nearest neighbours are listed, so longer bonds may be left out.", "The remaining notes are on the crystal's structure and ground state.", "The gap in r²SCAN is typically 20 to 30% too narrow, by our tests."], "caution": "Some of these results are doubtful; see the notes after them.", "values": {"host_band_gap_eV": 3.81, "stable_charges": [2, 0, -2], "further_charges_may_be_stable": true, "transition_levels": [{"charges": "+2/0", "above_valence_band_eV": 0.9, "below_conduction_band_eV": 2.91}, {"charges": "0/-2", "above_valence_band_eV": 1.54, "below_conduction_band_eV": 2.27}]}, "structure": {"cell": {"a": 3.901, "c": 5.545}, "sites": [["Mg", "1a", 0, 0, 0], ["Zn", "1c", 0.5, 0.5, 0.5], ["S", "2g", 0, 0.5, 0.2626]], "relaxed_in": "r²SCAN", "starting_structure": "a calculated one from the Materials Project"}, "ground_state": {"method": "r²SCAN", "program": "our DFT code", "energy_above_hull_meV_per_atom": 31, "magnetic_order": "none"}, "notes_on_the_results": {"notes": ["VASP then ran HSE06 on eight of the defect's structures and on the perfect cell, with the atoms held. Those are the states that were stable in r²SCAN or might become so, and the hybrid hasn't tested any other charge. The valence-band top is the perfect cell's highest level, moved by r²SCAN's step from its k-point to the true top, and the gap of 3.8 eV is HSE06's by our DFT code.", "As the Fermi level rises through the gap, the defect's charge goes from +2 to 0, then −2. (+2/0) lies 0.90 eV above the valence-band top and 2.91 eV below the conduction-band bottom. It takes more than one electron at once (negative U), and there the charge +1 lies 0.74 eV higher. (0/−2) lies 1.54 eV above the valence-band top and 2.27 eV below the conduction-band bottom. It takes more than one electron at once, but there the charge −1 lies 0.09 eV higher, so near that a negative U isn't shown.", "Counting from the valence-band top, the study from r²SCAN's energies, in the same gap, has (+2/0) at 0.83 eV; (0/−1) unsettled at 0.89 eV; (−1/−2) at 1.95 eV. That study's energy at a charge of −1 isn't plain r²SCAN's, whose self-interaction tends to spread a carrier. The trapped hole's energy is taken from its orbital, as calculated in the same structure without that carrier.", "At a charge of −2, its 4 nearest S (at first 2.35 Å away) move about 0.05 Å outwards. At a charge of 0, its 4 nearest S (at first 2.35 Å away) move by up to 0.1 Å outwards and 0.6 Å inwards, and two S have formed a bond of 2.11 Å. At a charge of +2, one S atom nearby moves 2.2 Å, into the empty site, and then has 2 S at 2.09 Å.", "With self-interaction taken out, the study in r²SCAN traps a hole 1.95 eV from the valence-band top, at a charge of −1. Methods can differ by half an eV or more on such a carrier, even on one structure.", "The study in r²SCAN has these doubts, which the hybrid hasn't tested. With the Fermi level at the valence-band top, Mg on Zn's site and a distant vacancy of Mg together cost 0.6 eV less, so there this vacancy may turn into such a pair.", "HSE06 often makes so wide a gap too narrow, by a few tenths of an eV or, in the widest, by over 2 eV, so levels may lie further from one edge or both than is given, and one just inside the true gap may be missed."]}, "run_times": {"this_property": ["Our DFT code, r²SCAN single point (4 atoms, 96 k-points): 4 s on 4 vCPUs (AMD EPYC).", "Our DFT code, HSE06 single point (4 atoms, 64 k-points): 4 s on 16 vCPUs (AMD EPYC).", "Our DFT code, r²SCAN single point with band energies (4 atoms, 216 k-points, bands at 4 k-points): 5 s on 4 vCPUs (Intel Xeon 6975P-C).", "Our DFT code, r²SCAN DFPT Γ-point phonons, permittivity and Born charges with their ground state (4 atoms, 96 k-points, further k-points of its own for the field's response): 24 s on 4 vCPUs (Intel Xeon 6975P-C).", "pydefect, finite-size charge corrections, 53 runs: 1 to 4 s each on 4 vCPUs, summing to 1.9 min.", "Its runs, timed or not, include those on the perfect crystal, and the semilocal search for the defect's structures."]}}